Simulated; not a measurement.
{"formula": "C12H14Cl4N2O2U", "space_group": "P-1", "property": "electric field gradients and quadrupole couplings", "method": {"name": "r²SCAN+rVV10", "program": "dft", "known_error": "In our tests on 74 crystals, 83 quadrupole couplings of various elements lay typically 10% from the measured ones, and within 25% four times in five, though small ones can be far off."}, "notes": ["The gradients are for atoms at rest. Vzz is the tensor's principal value of largest size. A coupling is the size of eQVzz/h, for the isotope's tabulated quadrupole moment Q (Stone, IAEA, INDC(NDS)-0833, 2021). A site's number counts its element's sites in the structure's order. The gradients are calculated with harder PAW data than usual, which can change the gradients at elements other than U by about a tenth.", "Spin–orbit coupling is left out, which can move the gradients at and beside U. In our tests it moved some heavy elements' by next to nothing, and Bi's in Bi₂Se₃ by over half.", "Our tests had no ²H, and no ¹⁴N in a molecule. Where water or a CH₃, NH₃ or NH₄ group turns, a measured coupling is an average, and can be far smaller.", "The remaining notes are on the crystal's structure and ground state.", "In a crystal of molecules, the gap in r²SCAN+rVV10 was typically 35 to 45% narrower than by G₀W₀ in our tests.", "With spin–orbit coupling a gap in r²SCAN+rVV10 is usually too narrow, so it needn't be nearer the real one than the gap without."], "caution": "Some of these results are doubtful; see the notes after them.", "values": {"sites": {"N": {"Vzz_1e21_V_per_m2": 1.68, "asymmetry": 0.73, "isotope": "14N", "quadrupole_coupling_size_MHz": 0.832, "highest_NQR_line_MHz": 0.776}, "H1": {"Vzz_1e21_V_per_m2": 2.58, "asymmetry": 0.03, "isotope": "2H", "quadrupole_coupling_size_MHz": 0.178, "highest_NQR_line_MHz": 0.135}, "H2": {"Vzz_1e21_V_per_m2": 2.68, "asymmetry": 0.06, "isotope": "2H", "quadrupole_coupling_size_MHz": 0.185, "highest_NQR_line_MHz": 0.142}, "H3": {"Vzz_1e21_V_per_m2": 2.58, "asymmetry": 0.04, "isotope": "2H", "quadrupole_coupling_size_MHz": 0.178, "highest_NQR_line_MHz": 0.135}, "H4": {"Vzz_1e21_V_per_m2": 2.66, "asymmetry": 0.07, "isotope": "2H", "quadrupole_coupling_size_MHz": 0.184, "highest_NQR_line_MHz": 0.141}, "H5": {"Vzz_1e21_V_per_m2": 2.68, "asymmetry": 0.08, "isotope": "2H", "quadrupole_coupling_size_MHz": 0.186, "highest_NQR_line_MHz": 0.143}, "H6": {"Vzz_1e21_V_per_m2": 2.9, "asymmetry": 0.14, "isotope": "2H", "quadrupole_coupling_size_MHz": 0.2, "highest_NQR_line_MHz": 0.157}, "H7": {"Vzz_1e21_V_per_m2": 2.66, "asymmetry": 0.07, "isotope": "2H", "quadrupole_coupling_size_MHz": 0.184, "highest_NQR_line_MHz": 0.141}, "U": {"Vzz_1e21_V_per_m2": 74.3, "asymmetry": 0.16, "Vzz_axis": "towards a neighbouring O"}, "C1": {"Vzz_1e21_V_per_m2": -1.26, "asymmetry": 0.84}, "C2": {"Vzz_1e21_V_per_m2": 3.68, "asymmetry": 0.1}, "C3": {"Vzz_1e21_V_per_m2": 4.95, "asymmetry": 0.11}, "C4": {"Vzz_1e21_V_per_m2": -4.01, "asymmetry": 0.94}, "C5": {"Vzz_1e21_V_per_m2": 3.72, "asymmetry": 0.16}, "C6": {"Vzz_1e21_V_per_m2": -3.89, "asymmetry": 0.96}, "O": {"Vzz_1e21_V_per_m2": 0.27, "asymmetry": 0.25, "isotope": "17O", "quadrupole_coupling_size_MHz": 0.167, "highest_NQR_line_MHz": 0.049}, "Cl1": {"Vzz_1e21_V_per_m2": -5.35, "asymmetry": 0.6, "isotope": "35Cl", "quadrupole_coupling_size_MHz": 10.6, "highest_NQR_line_MHz": 5.59}, "Cl2": {"Vzz_1e21_V_per_m2": -5.24, "asymmetry": 0.75, "isotope": "35Cl", "quadrupole_coupling_size_MHz": 10.4, "highest_NQR_line_MHz": 5.64}}}, "structure": {"cell": {"a": 6.857, "b": 8.209, "c": 8.556, "alpha": 83.5, "beta": 71.83, "gamma": 65.57}, "sites": [["N", "2i", 0.4743, 0.2853, 0.7783], ["H", "2i", 0.0832, 0.4886, 0.6483], ["H", "2i", 0.0964, 0.7938, 0.5612], ["H", "2i", 0.1953, 0.318, 0.4969], ["H", "2i", 0.2986, 0.5095, 0.9309], ["H", "2i", 0.3453, 0.9355, 0.3766], ["H", "2i", 0.3792, 0.2225, 0.8539], ["H", "2i", 0.4689, 0.3295, 0.2392], ["U", "1a", 0, 0, 0], ["C", "2i", 0.1141, 0.4626, 0.5183], ["C", "2i", 0.2262, 0.723, 0.4524], ["C", "2i", 0.2614, 0.5504, 0.4134], ["C", "2i", 0.3608, 0.8034, 0.3539], ["C", "2i", 0.4343, 0.4638, 0.2737], ["C", "2i", 0.4348, 0.4506, 0.8213], ["O", "2i", 0.2148, 0.7961, 0.0321], ["Cl", "2i", 0.1654, 0.1924, 0.1163], ["Cl", "2i", 0.2614, 0.0176, 0.7015]], "relaxed_in": "r²SCAN+rVV10", "starting_structure": "a measured one from the Crystallography Open Database"}, "ground_state": {"method": "r²SCAN+rVV10", "program": "dft", "energy_above_hull_meV_per_atom": 145, "magnetic_order": "none"}, "notes_on_the_results": {"notes": ["Where the asymmetry is near 1, Vzz's sign and axis say little."]}, "run_times": {"this_property": ["r²SCAN+rVV10 single point with electric field gradients (35 atoms, 120 k-points, 800 eV cutoff): 84 s on 16 vCPUs (Intel Xeon)."]}}